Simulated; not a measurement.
{"title": "On SnF₄(001), one Sn atom takes 4 H in exchange for the surface's halide", "sort": "ligand exchange", "process": "A model of a step in thermal atomic layer etching. Materials and reagents are varied systematically, so this pair needn't be a known or workable etch.", "surface": "SnF₄(001). The reacting atom is one of the top Sn atoms, chosen for its low coordination. It starts with 6 F as neighbours, of which 2 F are terminal.", "notation": "Each energy is that of its equation's right side less the left, so it's negative where energy is released. What isn't in square brackets is a gas.", "series": [{"series": "On fluorides and fluorinated surfaces, a metal atom takes 4 H in exchange for the surface's halide", "what_changes": "the surface", "here": "SnF₄(001)"}, {"series": "On SnF₄(001), one Sn atom takes 4 of an anionic ligand in exchange for the surface's halide", "what_changes": "the ligand", "here": "H"}, {"series": "On SnF₄(001), one Sn atom takes one H after another", "what_changes": "their number", "here": 4}, {"series": "On fluorides and fluorinated surfaces, a metal atom takes as many H as its valence", "what_changes": "the surface", "here": "SnF₄(001)"}], "method": {"slab": "The slab was cut from the crystal, at r²SCAN+rVV10's lattice, as a stoichiometric and nonpolar one whose ending the learned potential PET-MAD chose. Both its sides were relaxed in r²SCAN+rVV10 before its lowest atoms were held. For this record DFT relaxed all but the 40 held atoms of the slab's 150 (Sn₃₀F₁₂₀), in a periodic cell of 12.84 by 12.84 Å at 90° (1.65 nm²) that is 30 Å high.", "dft": "Plane-wave PAW DFT in our DFT code, with a cutoff of 570 eV (around which the plane waves fade out), the Γ point alone, Gaussian smearing of 0.02 eV and a dipole correction. Each gas is one molecule in a box, at the same cutoff. Structures were converged on r²SCAN+rVV10's own forces, to 0.03 eV/Å unless a doubt says otherwise, by our optimiser, in which a learned potential only chooses the next point. Each energy is then a single point with a search for lower electronic states, magnetic ones included. The values in HSE06-D3(BJ), rev-vdW-DF2, RPBE and ωB97M-V are such single points on r²SCAN+rVV10's structures, and not those methods' own minima or saddles. RPBE has no dispersion term, so can put a state that dispersion binds, as it does a large adsorbed molecule, far too high.", "search": "Each changed surface was searched with the potential PET-MAD-S 1.6, learned from r²SCAN without spin, with D3(BJ) added, in 432 to 480 relaxations from random starts, short hot dynamics, ligands placed anew and hops of anions. Only forms in which every ligand is whole and bonded to the reacting atom, and no other metal atom has moved by over 1.6 Å, were counted. Those counts include a deeper search, from new starts and with more moves of anions, for the surface with 3 H on its Sn atom and 3 F fewer, the surface with 4 H on its Sn atom and 4 F fewer and the surface without its Sn atom and 4 F. The vacancy was also searched without the limit on moves, which gained 0.1 eV at most. Molecules' shapes and spins were searched with the learned potential OrbMol-v2. DFT relaxed the lowest one or few of each, and its own lowest is given. A lower form may exist.", "crystal": "The bulk crystal is SnF₄ in the space group I4/mmm, relaxed in r²SCAN+rVV10, with a 6×6×7 mesh of k-points."}, "known_errors": ["This sort missed our check against the temperatures at which chlorosilanes and TiCl₄ begin to etch fluoride powders, which tests only an order. Over 17 cases, the energy of an atom's whole removal from one flat face in r²SCAN+rVV10 put 28 of 38 like pairs (74%) in the measured order, where the mark was 75% and chance gives 50%. Those cases rest on seven slabs, and no other ligand or sort of surface was tested.", "A search with twice the effort and another seed led DFT to a form of one of the changed surfaces over 0.1 eV lower in 11 of 46 repeated cases (by up to 1.33 eV). Those repeats were made without any deeper search. On halides, slabs with 1.5 to 2.1 times the atoms changed 12 cases' energies by 0.076 eV on average (2.1% of their mean size), and by at most 0.22. VASP, on the same structures and where it found the same total moments, changed 26 cases' energies by 0.035 eV on average (1.3% of their mean size), and by at most 0.18. A finer k-mesh changed 24 cases' energies by 0.007 eV on average (0.2% of their mean size), and by at most 0.08.", "With two or more ligands on the atom, one search alone can miss a far lower form. ", "Molecules and crystals passed our check of the changes between like cases, against measured or tabulated enthalpies, which include the vibrations that these energies lack. r²SCAN+rVV10's mean errors, with their shares of the enthalpies' mean size, were 0.17 eV (5%) for 19 sublimations of halides, 0.10 eV (9%) for 13 gaseous dimers and adducts, 0.31 eV (33%) for 9 gas reactions that each exchange two to four F for Cl (half of it from InF₃ alone) and 0.33 eV (35%) for 4 reactions that form gaseous acetylacetonates. In the first two groups its values mostly lie above the enthalpies. On r²SCAN+rVV10's structures the four shares were 4, 8, 50 and 52% in HSE06-D3(BJ); 11, 10, 39 and 46% in rev-vdW-DF2; 43, 42, 41 and 53% in RPBE; 4, 5, 35 and 24% in ωB97M-V.", "Energies are electronic ones, extrapolated to no smearing, with no zero-point, thermal or entropy terms and no spin–orbit coupling. They hold for this slab and coverage, and the slab's size wasn't varied for this case.", "These are differences between minima. No barrier was calculated, nor any decomposition of the ligands, and each gas is the one written molecule, though some would condense or form larger ones."], "values": [{"quantity": "energy to take up the last ligand from its acid", "definition": "[the surface with 3 H on its Sn atom and 3 F fewer] + H₂ → [the surface with 4 H on its Sn atom and 4 F fewer] + HF", "eV": {"r²SCAN+rVV10": 1.28, "HSE06-D3(BJ)": 1.04, "rev-vdW-DF2": 0.97, "RPBE": 0.72, "ωB97M-V": 1.24}, "agreement": "The 4 methods with dispersion agree on the sign, and span 0.31 eV, or 24% of r²SCAN+rVV10's value. RPBE, without dispersion, has the same sign as r²SCAN+rVV10."}, {"quantity": "energy for the atom to leave with its ligands", "definition": "[the surface with 4 H on its Sn atom and 4 F fewer] → [the surface without its Sn atom and 4 F] + SnH₄", "eV": {"r²SCAN+rVV10": 2.82, "HSE06-D3(BJ)": 2.67, "rev-vdW-DF2": 2.32, "RPBE": 1.06, "ωB97M-V": 2.57}, "agreement": "The 4 methods with dispersion agree on the sign, and span 0.50 eV, or 18% of r²SCAN+rVV10's value. RPBE, without dispersion, has the same sign as r²SCAN+rVV10."}, {"quantity": "energy for the atom to leave as its plain halide", "definition": "[the starting surface] → [the surface without its Sn atom and 4 F] + SnF₄", "eV": {"r²SCAN+rVV10": 4.56, "HSE06-D3(BJ)": 4.04, "rev-vdW-DF2": 3.28, "RPBE": 1.47, "ωB97M-V": 4.3}, "agreement": "The 4 methods with dispersion agree on the sign, and span 1.28 eV, or 28% of r²SCAN+rVV10's value. RPBE, without dispersion, has the same sign as r²SCAN+rVV10."}, {"quantity": "energy of the whole removal from this site", "definition": "[the starting surface] + 4 H₂ → [the surface without its Sn atom and 4 F] + SnH₄ + 4 HF", "eV": {"r²SCAN+rVV10": 6.12, "HSE06-D3(BJ)": 4.85, "rev-vdW-DF2": 4.67, "RPBE": 2.66, "ωB97M-V": 5.39}, "agreement": "The 4 methods with dispersion agree on the sign, and span 1.45 eV, or 24% of r²SCAN+rVV10's value. RPBE, without dispersion, has the same sign as r²SCAN+rVV10."}, {"quantity": "energy of the whole removal from the bulk crystal", "definition": "[one Sn atom's share of the bulk crystal] + 4 H₂ → SnH₄ + 4 HF", "eV": {"r²SCAN+rVV10": 3.69, "HSE06-D3(BJ)": 2.55, "rev-vdW-DF2": 2.86, "RPBE": 1.49, "ωB97M-V": 3.05}, "agreement": "The 4 methods with dispersion agree on the sign, and span 1.14 eV, or 31% of r²SCAN+rVV10's value. RPBE, without dispersion, has the same sign as r²SCAN+rVV10."}, {"quantity": "energy to take up the last ligand from another reagent", "definition": "[the surface with 3 H on its Sn atom and 3 F fewer] + SiH₄ → [the surface with 4 H on its Sn atom and 4 F fewer] + SiH₃F", "eV": {"r²SCAN+rVV10": 0.12, "HSE06-D3(BJ)": 0.04, "rev-vdW-DF2": -0.13, "RPBE": -0.26, "ωB97M-V": 0.14}, "agreement": "The 4 methods with dispersion disagree on the sign, and span 0.27 eV, at least twice the size of r²SCAN+rVV10's value. RPBE, without dispersion, has the opposite sign to r²SCAN+rVV10."}, {"quantity": "energy of the whole removal from this site by that reagent", "definition": "[the starting surface] + 4 SiH₄ → [the surface without its Sn atom and 4 F] + SnH₄ + 4 SiH₃F", "eV": {"r²SCAN+rVV10": 1.49, "HSE06-D3(BJ)": 0.85, "rev-vdW-DF2": 0.27, "RPBE": -1.23, "ωB97M-V": 0.97}, "agreement": "The 4 methods with dispersion agree on the sign, and span 1.22 eV, or 82% of r²SCAN+rVV10's value. RPBE, without dispersion, has the opposite sign to r²SCAN+rVV10."}], "notes": ["In the search for the surface with 3 H on its Sn atom and 3 F fewer, the learned potential met a form 1.23 eV below its own lowest, in which a ligand broke up or bonded to another atom than a metal's, and which DFT didn't calculate. That form was passed over, so the state may be metastable.", "With 3 H, 1 H lies under the surface, and no way there was calculated. So that state's energy isn't that of binding on top.", "In the search for the surface with 4 H on its Sn atom and 4 F fewer, the learned potential met a form 2.68 eV below its own lowest, in which a ligand broke up or bonded to another atom than a metal's, and which DFT didn't calculate. That form was passed over, so the state may be metastable.", "With 4 H, 1 H lies under the surface, and no way there was calculated. So that state's energy isn't that of binding on top."], "states": {"about": "All of these are r²SCAN+rVV10's, unless a key names another method. An atom's number is its place in the cell, and a bonded neighbour is any atom within about 1.3 times the sum of the covalent radii. A slab's gap and edges are those of the whole thin slab at its k-points, surface states and underside included, so they aren't the material's own. Where a molecule has no bound empty level, its LUMO is a state of its box. The dipole is the whole cell's, and is positive where its positive end is on top. Numbers differ from state to state. Positions are those of the reacting atom, its ligands and their bonded neighbours, or of the atoms around a vacancy, with the vacuum along +z.", "each": [{"state": "the starting surface", "formula": "Sn₃₀F₁₂₀", "bonded_neighbours_Å": {"Sn13": "F79 1.87, F80 1.89, F78 2.03, F83 2.03, F117 2.03, F92 2.03"}, "bonds_that_tie_it_to_the_surface_Å": {"Sn13": [2.03, 2.03, 2.03, 2.03]}, "bader_charges_e": {"Sn13": 2.87}, "gap_eV": {"r²SCAN+rVV10": 4.47, "HSE06-D3(BJ)": 5.94}, "band_edges_from_the_vacuum_eV": {"r²SCAN+rVV10": {"highest_filled": -11.32, "lowest_empty": -6.85}, "HSE06-D3(BJ)": {"highest_filled": -12.55, "lowest_empty": -6.61}}, "dipole_e_Å": 0.0, "positions_Å": "Sn13 6.42 0.00 15.54; F78 7.06 1.93 15.56; F79 6.42 0.00 17.41; F80 6.42 0.00 13.65; F83 8.35 -0.64 15.56; F92 5.78 -1.93 15.56; F117 4.49 0.64 15.56"}, {"state": "the surface with 3 H on its Sn atom and 3 F fewer", "formula": "Sn₃₀H₃F₁₁₇", "bonded_neighbours_Å": {"Sn13": "H148 1.67, H150 1.67, H149 2.12, F81 2.10, F78 2.12, F90 2.12"}, "bonds_that_tie_it_to_the_surface_Å": {"Sn13": [2.1, 2.12, 2.12]}, "ligands'_bonds_to_metal_atoms_Å": ["H: H148–Sn13 1.67", "H: H149–Sn13 2.12, H149–Sn22 1.76", "H: H150–Sn13 1.67"], "rise_from_its_starting_place_Å": 0.01, "bader_charges_e": {"Sn13": 2.04, "H148": -0.22, "H149": -0.41, "H150": -0.21, "sum over the ligands": -0.84}, "gap_eV": {"r²SCAN+rVV10": 3.46, "HSE06-D3(BJ)": 4.42}, "dipole_e_Å": 0.04}, {"state": "the surface with 4 H on its Sn atom and 4 F fewer", "formula": "Sn₃₀H₄F₁₁₆", "bonded_neighbours_Å": {"Sn13": "H147 1.67, H149 1.68, H148 2.08, H150 2.08, F78 2.11, F81 2.11"}, "bonds_that_tie_it_to_the_surface_Å": {"Sn13": [2.11, 2.11]}, "ligands'_bonds_to_metal_atoms_Å": ["H: H147–Sn13 1.67", "H: H148–Sn13 2.08, H148–Sn22 1.78", "H: H149–Sn13 1.68", "H: H150–Sn13 2.08, H150–Sn16 1.78"], "rise_from_its_starting_place_Å": -0.05, "bader_charges_e": {"Sn13": 1.9, "H147": -0.2, "H148": -0.42, "H149": -0.19, "H150": -0.42, "sum over the ligands": -1.23}, "gap_eV": {"r²SCAN+rVV10": 3.36, "HSE06-D3(BJ)": 4.27}, "band_edges_from_the_vacuum_eV": {"r²SCAN+rVV10": {"highest_filled": -10.12, "lowest_empty": -6.76}, "HSE06-D3(BJ)": {"highest_filled": -10.8, "lowest_empty": -6.52}}, "dipole_e_Å": 0.02, "positions_Å": "Sn13 6.32 -0.04 15.49; Sn16 5.19 -3.73 15.49; Sn22 2.71 1.30 15.49; F78 7.06 1.93 15.67; F81 8.34 -0.66 15.66; H147 6.36 -0.02 13.82; H148 4.39 0.71 15.44; H149 6.13 -0.15 17.16; H150 5.75 -2.04 15.43"}, {"state": "H₂", "formula": "H₂", "bonded_neighbours_Å": {"H1": "H2 0.74"}, "bader_charges_e": {"H1": 0.0, "H2": 0.0}}, {"state": "HF", "formula": "HF", "bonded_neighbours_Å": {"H1": "F2 0.92"}, "bader_charges_e": {"H1": 0.72, "F2": -0.72}}, {"state": "the surface without its Sn atom and 4 F", "formula": "Sn₂₉F₁₁₆", "other_starts_relaxed_by_dft_lie_higher_by_eV": [0.0, 0.07, 0.16], "bonded_neighbours_Å": {"F82": "Sn4 1.90", "F78": "Sn21 1.90", "F77": "Sn10 1.86", "F79": "Sn20 1.90", "Sn21": "F113 1.88, F78 1.90, F114 1.92, F123 2.08, F112 2.10, F143 2.13", "Sn15": "F92 1.86, F93 1.88, F102 2.00, F124 2.01, F91 2.04", "Sn10": "F77 1.86, F70 1.88, F67 2.00, F68 2.01, F69 2.04", "Sn20": "F105 1.89, F79 1.90, F111 2.02, F75 2.03, F99 2.04, F110 2.04"}, "gap_eV": {"r²SCAN+rVV10": 3.42, "HSE06-D3(BJ)": 4.88}, "dipole_e_Å": 0.05, "positions_Å": "Sn10 7.72 16.62 15.20; Sn15 5.11 9.08 15.18; Sn20 5.14 15.41 11.73; Sn21 2.71 14.12 15.61; F77 7.22 15.30 16.40; F78 4.50 13.52 15.63; F79 5.30 15.49 13.62; F82 8.34 12.18 15.63"}, {"state": "SnH₄", "formula": "SnH₄", "bonded_neighbours_Å": {"Sn1": "H4 1.70, H2 1.70, H3 1.70, H5 1.70"}, "bader_charges_e": {"Sn1": 1.36, "H2": -0.34, "H3": -0.34, "H4": -0.34, "H5": -0.34}, "homo_lumo_gap_eV": {"r²SCAN+rVV10": 7.95, "HSE06-D3(BJ)": 8.15}, "positions_Å": "Sn1 8.34 7.86 8.19; H2 9.29 9.27 8.35; H3 8.54 7.21 6.63; H4 8.83 6.72 9.36; H5 6.70 8.26 8.44"}, {"state": "SnF₄", "formula": "SnF₄", "bonded_neighbours_Å": {"Sn1": "F5 1.88, F4 1.88, F2 1.88, F3 1.88"}, "bader_charges_e": {"Sn1": 2.72, "F5": -0.68}}, {"state": "SiH₄", "formula": "SiH₄", "bonded_neighbours_Å": {"Si1": "H2 1.48, H4 1.48, H3 1.48, H5 1.48"}, "bader_charges_e": {"Si1": 2.77, "H5": -0.69}}, {"state": "SiH₃F", "formula": "SiH₃F", "bonded_neighbours_Å": {"Si1": "H3 1.48, H2 1.48, H4 1.48, F5 1.60"}, "bader_charges_e": {"Si1": 2.96, "H4": -0.7, "F5": -0.87}}]}, "run_times": ["r²SCAN+rVV10 relaxation in our DFT code, with the learned potential PET-MAD choosing the steps, 12 runs (145 to 150 atoms): 55 to 181 s each on 16 vCPUs (AMD EPYC, Intel Xeon).", "r²SCAN+rVV10 single point in our DFT code, with a search for lower electronic states, 12 runs (145 to 150 atoms): 74 to 549 s each on 16 vCPUs (AMD EPYC, AMD EPYC 9755, Intel Xeon).", "search for low forms with the learned potential PET-MAD and D3(BJ), 11 runs (145 to 150 atoms): 1,597 to 8,498 s each on 16 vCPUs (AMD EPYC, Intel Xeon).", "search for low forms with the learned potential PET-MAD and D3(BJ) (150 atoms): 3,029 s on 32 vCPUs (AMD EPYC).", "rev-vdW-DF2 single point in our DFT code, with a search for lower electronic states, 5 runs (145 to 150 atoms): 54 to 107 s each on 16 vCPUs (AMD EPYC, Intel Xeon).", "RPBE single point in our DFT code, with a search for lower electronic states, 5 runs (145 to 150 atoms): 41 to 319 s each on 16 vCPUs (AMD EPYC, Intel Xeon).", "HSE06-D3(BJ) single point in our DFT code, with a search for lower electronic states, 2 runs (145 to 150 atoms): 19 to 20 s each on one H200.", "ωB97M-V single point in our DFT code, with a search for lower electronic states, 2 runs (145 to 150 atoms): 34 to 40 s each on one H200.", "HSE06-D3(BJ) single point in our DFT code, with a search for lower electronic states, 2 runs (150 atoms): 19 to 27 s each on one H100.", "ωB97M-V single point in our DFT code, with a search for lower electronic states, 2 runs (150 atoms): 38 s each on one H100.", "search for a molecule's low forms with the learned potential OrbMol-v2, 6 runs (2 to 5 atoms): 10 to 16 s each on 8 vCPUs (AMD EPYC, Intel Xeon).", "r²SCAN+rVV10 relaxation of a molecule in our DFT code, with the learned potential OrbMol-v2 choosing the steps, 6 runs (2 to 5 atoms): 10 to 37 s each on 16 vCPUs (AMD EPYC).", "r²SCAN+rVV10 single point of a molecule in our DFT code, with a search for lower electronic states, 6 runs (2 to 5 atoms): 32 to 86 s each on 8 vCPUs (AMD EPYC, Intel Xeon).", "rev-vdW-DF2 single point of a molecule in our DFT code, with a search for lower electronic states, 6 runs (2 to 5 atoms): 16 to 40 s each on 8 vCPUs (AMD EPYC, Intel Xeon).", "RPBE single point of a molecule in our DFT code, with a search for lower electronic states, 6 runs (2 to 5 atoms): 8 to 19 s each on 8 vCPUs (AMD EPYC, Intel Xeon).", "HSE06-D3(BJ) single point of a molecule in our DFT code, with a search for lower electronic states, 5 runs (2 to 5 atoms): 19 to 57 s each on 8 vCPUs (AMD EPYC, Intel Xeon).", "ωB97M-V single point of a molecule in our DFT code, with a search for lower electronic states, 5 runs (2 to 5 atoms): 66 to 215 s each on 8 vCPUs (AMD EPYC, Intel Xeon).", "HSE06-D3(BJ) single point of a molecule in our DFT code, with a search for lower electronic states (5 atoms): 10 s on one H200.", "ωB97M-V single point of a molecule in our DFT code, with a search for lower electronic states (5 atoms): 13 s on one H200.", "HSE06-D3(BJ) single point in our DFT code, with a search for lower electronic states (145 atoms): 587 s on 16 vCPUs (Intel Xeon 6975P-C).", "ωB97M-V single point in our DFT code, with a search for lower electronic states (145 atoms): 1,337 s on 16 vCPUs (AMD EPYC).", "r²SCAN+rVV10 single point of the bulk crystal in our DFT code, with a search for lower electronic states (5 atoms): 7 s on 16 vCPUs (AMD EPYC).", "rev-vdW-DF2 single point of the bulk crystal in our DFT code, with a search for lower electronic states (5 atoms): 5 s on 16 vCPUs (AMD EPYC).", "RPBE single point of the bulk crystal in our DFT code, with a search for lower electronic states (5 atoms): 6 s on 16 vCPUs (AMD EPYC).", "HSE06-D3(BJ) single point of the bulk crystal in our DFT code, with a search for lower electronic states (5 atoms): 16 s on one H200.", "ωB97M-V single point of the bulk crystal in our DFT code, with a search for lower electronic states (5 atoms): 18 s on one H100."]}